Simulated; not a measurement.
{"formula": "Ba3SrTi4O12", "space_group": "I4mm", "property": "lattice thermal conductivity", "of": {"temperature_K": 300}, "method": {"name": "harmonic phonons by finite displacements in r²SCAN", "program": "Our DFT code for the forces and phonopy 4.13 for the interpolation, with our own scripts for the force constants and sums", "known_error": "In our tests of r²SCAN, 11 of 136 crystals with a measured structure had an imaginary mode, and in 7 crystals whose lowest mode was at 20i to 73i cm⁻¹, VASP's lay within 9 cm⁻¹ of it."}, "notes": ["The remaining notes are on the crystal's structure and ground state.", "The gap in r²SCAN is typically 20 to 30% too narrow, by our tests."], "caution": "Some of these results are doubtful; see the notes after them.", "values": {"conductivity_W_per_m_K": null}, "structure": {"cell": {"a": 7.912, "c": 8.123}, "sites": [["Ba", "2a", 0, 0, 0], ["Ba", "4b", 0, 0.5, 0.0006], ["Sr", "2a", 0, 0, 0.5089], ["Ti", "8c", 0.2492, 0.2492, 0.2591], ["O", "8c", 0.2466, 0.2466, 0.4848], ["O", "8d", 0.2476, 0, 0.7399], ["O", "8d", 0.2492, 0, 0.2408]], "relaxed_in": "r²SCAN", "starting_structure": "an ordered model of a disordered alloy, made by putting other elements into a structure from the Materials Project or the Crystallography Open Database and relaxing it with the learned potential PET-OMat"}, "ground_state": {"method": "r²SCAN", "program": "our DFT code", "energy_above_hull_meV_per_atom": 6, "magnetic_order": "none"}, "notes_on_the_results": {"notes": ["No conductivity was calculated, since the Boltzmann equation needs every phonon to be real.", "There are imaginary modes at 3 of the 4 wavevectors that were calculated. The lowest calculated mode is 106i cm⁻¹ at Γ. It has 55% of its kinetic energy on O and 44% on Ti, and moves the atoms mostly perpendicular to c. O moves furthest. So the crystal would distort at 0 K, unless zero-point motion prevents it. Heat can make such a structure stable, which harmonic phonons can't show."]}, "run_times": {"this_property": ["Our DFT code, r²SCAN single point (20 atoms, 128 k-points): 31 s on 4 vCPUs (AMD EPYC).", "Our DFT code, r²SCAN single point, 85 runs: from 13 s (20 atoms, 128 k-points) to 1.7 min (40 atoms, 4×4×4 k-mesh) on 16 vCPUs, summing to 51 min.", "Our DFT code, r²SCAN DFPT permittivity and Born charges with their ground state (20 atoms, 4×4×4 k-mesh, 4×4×4 k-mesh for the density and further k-points of its own for the field's response): 17 s on 16 vCPUs (AMD EPYC).", "phonopy, phonon spectrum and thermal properties from given force constants (20 atoms): 8 s on 4 vCPUs (AMD EPYC).", "phonopy, phonon density of states from given force constants (20 atoms): 5 s on 4 vCPUs (AMD EPYC).", "Together these used 14 vCPU-hours."]}}